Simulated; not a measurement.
{"material": "amorphous SiO₂/largely crystalline HfO₂ with an oxide layer of 75% Nd and 25% In", "family": "dipole layers between amorphous silica and largely crystalline hafnia", "design": {"dopant": "In", "codopant": "Nd", "share": 75}, "added_cations_1e14_per_cm2": {"In": 1.81, "Nd": 5.44}, "method": "Learned potentials made this structure. NEP89 quenched the two films, and PET-MAD relaxed them, and then, with every mass set to 25 u, melted the middle of the stack at 5000 K, held it at 3200 K for 4.5 ps, cooled it to 1400 K in 9 ps and then to 100 K, and relaxed it. r²SCAN in our DFT code at 500 eV (PAW, Γ point, dipole correction) then relaxed it for up to 12 steps, towards 0.12 eV/Å. Atoms tagged 0 stayed where the potentials put them, and those tagged 2 moved as one body. The undoped stacks' and crystalline oxides' values were calculated beforehand in our DFT code, with the same PAW files. A threshold shift is the vacuum step of a blank, which is the same stack with a layer of HfO₂, less this stack's. The learned potential is poor for open 4f shells, so it melted La in place of Nd, and only the DFT relaxation tells the two apart. There Nd is trivalent, with its 4f electrons held in the core, so their levels are left out of the gap.", "check_against_measurements": "This method missed its check: for six elements, differences between mean shifts were 0.32 V off, where 0.25 was allowed and predicting no change gives 0.44. That supports a large change's direction, and not its size. The other quantities are unchecked. No measured shift was compared for In. No measured shift was compared for Nd.", "limits": "There is no silicon channel, gate metal or fixed charge, and the layer was put at the interface by hand. The potentials have no explicit long-range electrostatics. PET-MAD's energies favour large dipoles more than r²SCAN's do, so it probably exaggerates differences between layers. The slab's free faces can set its gap. The melt's height is fixed by an assumed volume for each oxide, which the added thickness mostly repeats.", "note": "This is one small glass. Its step scatters from glass to glass by 0.6 to 1.2 V, depending on the layer, so only the mean of many is a prediction. A state's shares are as our DFT code divides it among the atoms, and another division would give other shares.", "caution": "Some of these results are doubtful; see the notes after them.", "zero_of_the_shifts": "The blank only adds HfO₂ to HfO₂, which should shift nothing, yet its vacuum step lies 0.26 ± 0.05 V from that of the stack with no layer, for an unknown cause. So the zero of these shifts is unsure by about that much, and those from the blank were mostly more negative than the measured ones.", "threshold_shift_of_all_cells_V": {"mean": -0.506, "standard_error": 0.07, "cells": 128, "mean_from_the_stack_with_no_layer": -0.242}, "r2SCAN": {"vacuum_step_hafnia_less_silica_eV": -1.355, "slab_gap_eV": 3.068, "highest_filled_state_shares": {"Si": 0.01, "O": 0.95, "Hf": 0.01, "Nd": 0.03, "In": 0.0}, "lowest_empty_state_shares": {"Si": 0.0, "O": 0.46, "Hf": 0.45, "Nd": 0.0, "In": 0.08}, "threshold_shift_V": -0.557, "largest_force_left_eV_per_angstrom": 0.073, "dopants": {"In": {"effective_coordination_number": 5.27, "oxygen_bond_angstrom": 2.171, "share_of_its_oxygens_on_Si": 0.0, "share_of_its_oxygens_on_Hf": 0.91}, "Nd": {"effective_coordination_number": 5.19, "oxygen_bond_angstrom": 2.37, "share_of_its_oxygens_on_Si": 0.48, "share_of_its_oxygens_on_Hf": 0.43}}, "Si_O_Si_bridges": 42, "oxygens_on_one_Si": 12, "O_O_bonds": 0}, "structure_from_the_learned_potentials": {"cell_angstrom": [10.5, 10.5, 29.0], "elements": "Si Si O O O O Si Si O Si Si Si O O Si O O O O O Si Si Si O Si Si O O Si Si O Si O O O O O Si Si O O O O O O O O O O O Si O Si O O O Si O O O Si O O O O O O O O Si Si O O O O O O O O Hf Hf O Hf Hf O O Hf O O Hf Hf O O O Hf O O O O O O O Hf O O Hf Hf Hf Hf O O Hf Hf O O O Hf Hf O O O O O O Hf O O Hf Hf O O O O Hf O O Hf O O O Hf O Hf O O Nd O O O Nd Nd O O In Nd Nd O O Nd O O O In O", "tags": "01010001011101111101010101100000111011110001101110110101101000011001101012222211222222211221121212121111111222211221222111212212121221111122111111111111111111111111", "positions_angstrom": [[0.085, 1.847, 6.094], [1.118, 8.291, 9.195], [5.733, 1.923, 8.756], [1.304, 2.53, 10.962], [9.48, 2.924, 5.462], [9.494, 8.159, 6.034], [8.336, 3.964, 6.089], [2.391, 9.949, 11.658], [6.788, 7.422, 5.804], [2.92, 2.421, 11.096], [6.92, 1.963, 9.888], [6.509, 8.295, 13.277], [6.843, 3.628, 5.515], [3.233, 6.317, 16.282], [5.926, 7.525, 10.532], [7.731, 4.245, 17.972], [5.9, 5.873, 10.612], [3.073, 8.956, 12.69], [8.656, 5.58, 5.985], [10.134, 8.92, 13.959], [0.212, 9.227, 6.385], [0.253, 3.766, 11.044], [4.4, 2.756, 8.361], [7.113, 4.704, 12.713], [8.275, 7.118, 6.465], [8.636, 7.181, 9.62], [1.873, 9.134, 10.315], [4.267, 8.167, 5.022], [3.259, 9.254, 5.772], [3.869, 7.798, 8.141], [1.657, 8.867, 5.661], [5.261, 3.991, 5.776], [6.953, 1.115, 13.898], [8.459, 5.796, 10.522], [5.498, 7.935, 12.027], [4.216, 2.88, 5.151], [10.11, 6.568, 16.288], [7.525, 0.451, 12.564], [6.491, 5.587, 13.987], [3.604, 3.09, 9.718], [1.594, 2.156, 5.544], [10.28, 0.24, 5.898], [2.362, 7.375, 8.569], [4.816, 7.972, 9.453], [3.234, 0.805, 11.206], [8.092, 7.309, 8.086], [8.359, 1.607, 9.221], [3.426, 3.402, 12.26], [6.979, 3.506, 10.389], [3.715, 9.208, 7.343], [7.164, 4.918, 11.081], [7.434, 8.082, 10.275], [5.203, 6.975, 5.701], [7.388, 6.969, 13.738], [8.313, 3.641, 7.67], [9.148, 0.734, 12.667], [10.411, 10.436, 13.397], [0.012, 2.103, 7.695], [10.226, 7.55, 9.783], [4.516, 6.73, 7.141], [3.172, 1.799, 5.822], [5.078, 5.465, 5.076], [3.427, 1.845, 7.432], [1.057, 5.17, 11.331], [10.013, 3.743, 9.594], [3.462, 0.288, 5.265], [4.916, 3.97, 7.388], [5.744, 8.863, 14.534], [6.821, 0.99, 11.186], [9.313, 2.744, 8.563], [6.696, 3.87, 16.686], [0.502, 9.185, 8.003], [2.636, 0.731, 18.269], [4.245, 4.348, 22.165], [1.768, 2.593, 23.923], [4.577, 6.098, 23.977], [9.827, 2.591, 23.977], [1.769, 6.096, 23.924], [2.782, 9.689, 20.338], [10.315, 8.514, 15.981], [3.134, 9.595, 22.45], [7.017, 9.597, 23.921], [5.722, 7.844, 23.551], [0.471, 4.34, 23.552], [4.245, 0.846, 22.166], [1.717, 7.846, 21.964], [0.47, 7.842, 23.551], [2.938, 7.802, 18.68], [8.138, 5.981, 20.266], [0.473, 0.841, 23.553], [8.385, 9.594, 22.45], [5.448, 7.964, 18.115], [0.133, 8.203, 18.204], [9.497, 0.842, 22.165], [3.859, 2.567, 18.361], [6.968, 7.842, 21.964], [0.165, 9.704, 20.234], [1.768, 9.593, 23.923], [9.62, 3.686, 12.182], [7.019, 6.097, 23.924], [2.885, 4.511, 18.646], [7.985, 9.624, 20.347], [6.763, 4.377, 19.889], [5.508, 5.967, 19.768], [8.058, 2.679, 20.262], [9.182, 9.652, 18.714], [1.334, 4.241, 19.861], [3.134, 6.097, 22.45], [5.72, 0.844, 23.552], [4.576, 9.594, 23.977], [7.015, 2.593, 23.922], [4.101, 9.538, 18.468], [1.222, 1.106, 16.502], [9.828, 6.092, 23.975], [1.717, 4.344, 21.967], [8.83, 9.631, 16.58], [8.384, 2.591, 22.451], [8.385, 6.092, 22.45], [4.574, 2.598, 23.978], [5.532, 9.653, 19.981], [5.47, 2.802, 19.871], [1.494, 9.578, 16.088], [9.495, 4.34, 22.166], [10.41, 4.44, 18.363], [3.135, 2.597, 22.45], [6.967, 0.844, 21.965], [0.214, 2.516, 19.943], [5.72, 4.346, 23.553], [9.348, 2.557, 18.402], [6.965, 4.346, 21.967], [8.097, 7.869, 18.459], [1.717, 0.847, 21.965], [9.496, 7.843, 22.163], [6.622, 7.839, 19.782], [10.316, 4.51, 14.573], [0.858, 6.171, 20.087], [6.555, 0.976, 19.846], [2.782, 2.506, 20.228], [4.246, 7.846, 22.163], [9.827, 9.592, 23.976], [1.417, 0.804, 19.904], [0.075, 0.724, 18.207], [1.383, 8.079, 19.842], [0.294, 0.969, 14.605], [4.289, 9.781, 16.497], [8.999, 2.733, 14.342], [6.966, 4.876, 15.389], [7.97, 0.894, 18.396], [5.219, 4.014, 17.358], [6.492, 0.09, 16.083], [10.193, 6.094, 13.086], [5.238, 0.984, 18.2], [7.535, 9.341, 12.635], [9.437, 6.274, 18.377], [1.47, 4.847, 16.081], [3.257, 5.653, 12.216], [4.947, 5.896, 13.884], [1.827, 6.344, 13.867], [3.434, 8.223, 14.944], [2.569, 2.613, 16.632], [7.176, 2.437, 16.192], [10.178, 2.525, 16.558], [4.216, 6.166, 18.047], [1.006, 10.499, 12.262]]}, "structure_after_r2SCAN": {"cell_angstrom": [10.5, 10.5, 29.0], "elements": "Si Si O O O O Si Si O Si Si Si O O Si O O O O O Si Si Si O Si Si O O Si Si O Si O O O O O Si Si O O O O O O O O O O O Si O Si O O O Si O O O Si O O O O O O O O Si Si O O O O O O O O Hf Hf O Hf Hf O O Hf O O Hf Hf O O O Hf O O O O O O O Hf O O Hf Hf Hf Hf O O Hf Hf O O O Hf Hf O O O O O O Hf O O Hf Hf O O O O Hf O O Hf O O O Hf O Hf O O Nd O O O Nd Nd O O In Nd Nd O O Nd O O O In O", "tags": "01010001011101111101010101100000111011110001101110110101101000011001101012222211222222211221121212121111111222211221222111212212121221111122111111111111111111111111", "positions_angstrom": [[0.085, 1.847, 6.094], [1.129, 8.315, 9.2], [5.733, 1.923, 8.756], [1.328, 2.727, 10.909], [9.48, 2.924, 5.462], [9.494, 8.159, 6.034], [8.336, 3.964, 6.089], [2.264, 10.159, 11.59], [6.788, 7.422, 5.804], [2.93, 2.564, 11.067], [6.885, 2.105, 9.889], [6.391, 8.647, 13.239], [6.843, 3.628, 5.515], [2.933, 6.966, 16.121], [5.91, 7.72, 10.552], [7.486, 4.78, 17.859], [5.872, 6.074, 10.731], [2.859, 9.251, 12.74], [8.656, 5.58, 5.985], [10.047, 9.464, 13.878], [0.212, 9.227, 6.385], [0.292, 3.965, 10.942], [4.4, 2.756, 8.361], [7.131, 4.881, 12.735], [8.275, 7.118, 6.465], [8.615, 7.286, 9.618], [1.864, 9.192, 10.31], [4.267, 8.167, 5.022], [3.259, 9.254, 5.772], [3.869, 7.798, 8.141], [1.657, 8.867, 5.661], [5.261, 3.991, 5.776], [6.858, 1.49, 13.873], [8.432, 5.919, 10.539], [5.415, 8.335, 11.947], [4.216, 2.88, 5.151], [9.992, 7.218, 16.262], [7.426, 0.778, 12.565], [6.434, 5.919, 13.87], [3.632, 3.19, 9.694], [1.594, 2.156, 5.544], [10.28, 0.24, 5.898], [2.362, 7.375, 8.569], [4.822, 8.043, 9.42], [3.189, 0.942, 11.134], [8.092, 7.309, 8.086], [8.341, 1.677, 9.296], [3.448, 3.513, 12.245], [6.927, 3.674, 10.353], [3.715, 9.208, 7.343], [7.121, 5.066, 11.092], [7.438, 8.222, 10.267], [5.203, 6.975, 5.701], [7.287, 7.292, 13.537], [8.313, 3.641, 7.67], [9.016, 1.177, 12.556], [10.33, 10.936, 13.236], [0.012, 2.103, 7.695], [10.207, 7.637, 9.814], [4.516, 6.73, 7.141], [3.172, 1.799, 5.822], [5.078, 5.465, 5.076], [3.427, 1.845, 7.432], [1.088, 5.382, 11.102], [9.984, 3.818, 9.542], [3.462, 0.288, 5.265], [4.916, 3.97, 7.388], [5.628, 9.203, 14.514], [6.655, 1.211, 11.205], [9.313, 2.744, 8.563], [6.482, 4.404, 16.563], [0.502, 9.185, 8.003], [2.395, 1.438, 18.104], [3.916, 5.087, 22.005], [1.439, 3.331, 23.763], [4.248, 6.836, 23.817], [9.498, 3.329, 23.817], [1.439, 6.834, 23.764], [2.505, 10.424, 20.178], [10.117, 9.147, 15.884], [2.805, 10.333, 22.29], [6.688, 10.335, 23.761], [5.393, 8.582, 23.391], [0.142, 5.079, 23.392], [3.916, 1.584, 22.006], [1.388, 8.584, 21.804], [0.141, 8.58, 23.391], [2.702, 8.515, 18.565], [7.851, 6.689, 20.106], [0.144, 1.58, 23.393], [8.056, 10.332, 22.29], [5.204, 8.702, 17.931], [-0.104, 8.953, 18.078], [9.168, 1.581, 22.005], [3.603, 3.27, 18.182], [6.638, 8.58, 21.804], [-0.114, 10.428, 20.115], [1.439, 10.332, 23.763], [9.724, 3.984, 12.151], [6.69, 6.835, 23.764], [2.632, 5.215, 18.493], [7.696, 10.351, 20.19], [6.48, 5.057, 19.728], [5.244, 6.67, 19.554], [7.768, 3.374, 20.13], [8.935, 10.369, 18.578], [1.059, 4.936, 19.68], [2.804, 6.836, 22.29], [5.391, 1.582, 23.392], [4.247, 10.332, 23.817], [6.686, 3.332, 23.762], [3.853, 10.276, 18.318], [1.038, 1.742, 16.334], [9.499, 6.83, 23.815], [1.388, 5.083, 21.807], [8.614, 10.3, 16.414], [8.055, 3.33, 22.291], [8.055, 6.831, 22.29], [4.245, 3.336, 23.818], [5.251, 10.362, 19.836], [5.179, 3.511, 19.739], [1.313, 10.195, 16.0], [9.166, 5.078, 22.006], [10.158, 5.095, 18.169], [2.805, 3.335, 22.29], [6.638, 1.582, 21.806], [-0.076, 3.215, 19.781], [5.39, 5.084, 23.393], [9.103, 3.231, 18.205], [6.636, 5.084, 21.807], [7.864, 8.575, 18.323], [1.388, 1.585, 21.805], [9.166, 8.582, 22.003], [6.354, 8.551, 19.602], [9.776, 5.153, 14.536], [0.559, 6.884, 19.88], [6.295, 1.688, 19.688], [2.482, 3.228, 20.07], [3.917, 8.584, 22.003], [9.498, 10.33, 23.816], [1.144, 1.523, 19.738], [-0.152, 1.398, 18.044], [1.118, 8.806, 19.688], [0.234, 1.554, 14.372], [4.078, 10.509, 16.325], [8.833, 3.176, 14.239], [6.832, 5.448, 15.36], [7.721, 1.579, 18.243], [4.993, 4.594, 17.195], [6.308, 0.665, 15.986], [10.107, 6.33, 12.772], [4.998, 1.683, 18.052], [7.473, 9.68, 12.668], [9.228, 6.97, 18.278], [1.115, 5.464, 15.887], [3.178, 5.731, 12.243], [4.891, 6.146, 13.689], [1.646, 6.385, 13.732], [3.293, 8.879, 14.938], [2.302, 3.318, 16.464], [6.961, 2.983, 16.027], [9.96, 3.119, 16.359], [3.924, 6.871, 17.874], [0.85, 10.799, 12.032]]}, "notes_on_the_results": {"known_limit": "Where our DFT code holds a lanthanide's 4f shell in the core, it uses pslibrary's PAW files with an added f projector. That projector was set by agreement with VASP, so a repeat in VASP isn't wholly independent. "}, "run_times": ["melt and quench of 2 cells with the learned potential PET-MAD, 64 runs (164 atoms): 2,383 to 6,488 s each on 4 vCPUs (AMD EPYC, Intel Xeon).", "r²SCAN relaxation in our DFT code, 128 runs (164 atoms): 178 to 1,226 s each on 16 vCPUs (AMD EPYC, Intel Xeon).", "HSE06 single point in our DFT code, 4 runs (164 atoms): 500 to 1,017 s each on 16 vCPUs (AMD EPYC, Intel Xeon)."]}